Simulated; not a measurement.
{"film": "amorphous In–Ga oxide (In:Ga = 3:1)", "defect": "a proton", "series": "Protons in whole cells of amorphous In–Ga–Zn oxides, from film to film", "method": "Plane-wave PAW DFT in our DFT code, at the one k-point (¼, ¼, ¼) and at the film's own fixed lattice. r²SCAN found the structures, with the middle of a smooth cutoff at 330 eV in the searches and then at 540 eV. HSE06, DD-PBE0 and HISS are single points at those structures, at 510 eV. DD-PBE0 has 1/ε∞ = 0.255 of exact exchange, by the film's calculated ε∞, and HISS is a double range-separated hybrid. An even number of electrons was relaxed without spin, and then tested for a lower magnetic state in r²SCAN, but not in the hybrids. \"HSE06, relaxed\" has each structure converged again in HSE06. The search alone was at the k-point (½, ½, ½). A site is named by the metals about its O in the perfect film. The proton was relaxed from three starts on every O, and from more on the lower ones, with no anneal of the film. The hydride was relaxed in holes throughout the cell, and again about the lowest. A minimum or a hop wasn't kept if its atoms that move over 0.5 Å are 20 or more, and form a chain across the cell, and so join their own images. A glass can relax for good when it's disturbed. So at low or limiting minima the defect was undone and the film relaxed, and any gain of over 0.05 eV was added back there, and at each minimum that is nearer to that film than to the first. That test can miss a gain, so a low site may still owe some of its depth to one. It can also find a gain that a form hadn't taken, which puts that form too high. At −1, H was also searched throughout the cell as a hydroxyl beside two electrons that metals trap, mostly by drawing two metals together as the O between them made way. That search was at (¼, ¼, ¼), and passed over any form whose undoing left the glass itself lower. Each such form has its own correction for images. It had no hops, so how fast it arises is unknown. The table's energies are r²SCAN single points at 540 eV on the search's structures. An O's lowest minimum may also be one that the search for hops came upon, and the low sites were searched hardest. The cell's lowest were relaxed again at 540 eV. A linear fit of ours, of the hybrids' energies to interatomic distances, then picked any further minima of charge +1 that a hybrid might put under the lowest, and up to three of those were converged too. One was passed over if it lay in another relaxed film, or if its own or a neighbour's undoing showed a gain in r²SCAN, or by that fit one of over half its depth in a hybrid. No value is the fit's. A formation energy has the Fermi level at the same method's conduction edge, with the atoms at rest, counts O from ½O₂ and H from ½H₂, and has Kumagai and Oba's correction for a charge's images, as the mean over the cell's converged structures at that charge. The level is the Fermi level at which the lowest forms that were found at the two charges tie, wherever they lie in the cell. It's counted from that edge, so one in the gap is negative. Lengths, charges and harmonic wavenumbers are r²SCAN's. In, Ga and Zn count as bonded to O within 2.65, 2.35 and 2.5 Å, and to H within 2.45, 2.2 and 2.25. A bond to O is broken or made if it passes that by 0.15 Å on both sides.", "film's_making": "The film is modelled by 8 cubic, periodic and stoichiometric cells of 180 atoms, with no surface and no hydrogen of their own. A learned potential cooled each from a melt, at 10 K/ps from 1,900 to 700 K, at no pressure. r²SCAN relaxed the cells to zero pressure, though a cube keeps a shear stress of about 1 GPa, and aged them: it put a vacancy (neutral, and +2) or a proton at each O, or a hydride beside each metal atom, relaxed, undid that and relaxed again, and kept any form that was over 0.04 eV lower with no O–O or metal–metal bond. A wider search can still find lower ones. A sputtered or ALD film isn't made so, and its structure may differ.", "known_errors": "In six cells of different compositions, r²SCAN's search for the proton went on with more starts at every O and about 70% more hops, which lowered the lowest site in one, by 0.06 eV. An anneal by a learned potential, of 32 ps at up to 900 K, then led to a deeper site in two, by 0.12 and 0.18 eV (9 and 15% of the long-range barrier), or in all six, by up to 0.5, if changes that span the cell count. None of those cells was of lowered density. Some of a site's depth in a hybrid may be a gain of the film's that r²SCAN lacks. The remaining tests were of defects at single sites in such films. Forms in five compositions were relaxed again in cells eight times as large, in r²SCAN at the lower cutoff and with no new search. Some bare vacancies then gave their electrons to the band, and fell by 0.4 to 1.5 eV (30% of r²SCAN's gap or more), so the small cell can hold forms that a film wouldn't. They were all three neutral ones whose filled level lay within 0.3 eV of the conduction edge, three of 13 from there to 0.7, and seven of nine at +1 within 0.6, but none of 13 deeper forms. With electrons kept at the defect, 39 levels moved by 0.05 eV (root mean square; 4% of that gap), and 81 formation energies by 0.06, but 20 others, in which more than five atoms move over 0.5 Å, by 0.18 (15%). At the same structures, 16 r²SCAN levels differed in VASP by 0.04 eV, and 40 formation energies by 0.07 (root mean squares; 3 and 5% of the gap). From each method's conduction edge, 29 levels lay on average 0.57 eV higher in r²SCAN than in the RPA with G₀W₀'s edge, and 0.40 higher in HSE06 (19 and 14% of G₀W₀'s gap). DD-PBE0's and HISS's differed from the RPA's by 2 and 5% of it (root mean squares), though their gaps are 17% wider. Those tests were made before the hydroxyl was searched at −1. With about twice the starts its energy stayed within 0.05 eV at 17 of 24 sites, fell at six, by up to 0.3 eV (about 25% of r²SCAN's gap), and rose at one, by 0.4. A site then also starts from the whole cell's other minima, which lowered about one in eight, by a median of 0.3 eV and up to 1.2. Others may be missed by as much. In cells eight times as large, 20 forms with two electrons trapped beside one H were relaxed again too. Five of the nine whose filled level lay over r²SCAN's conduction edge or within 0.3 eV of it gave them to the band, but none of 11 deeper ones. With their electrons kept, their levels moved by 0.05 eV (root mean square; 3% of r²SCAN's gap). With the hydroxyl, 13 r²SCAN levels differed in VASP by 0.02 eV (2% of the gap), and 11 lay on average 0.57 eV over the RPA's, HSE06's 0.36 over, DD-PBE0's 0.04 under and HISS's 0.06 over (19, 12, 1 and 2% of G₀W₀'s gap). The correction for images puts its whole charge at the H, which by a model of two point charges lowers its level by about 0.02 eV.", "lab_check": "We found no measured thermodynamic level or formation energy of this defect in an amorphous film, so those and their trends with composition are unchecked. r²SCAN and HSE06 make H a shallow donor in crystalline ZnO, In₂O₃ and β-Ga₂O₃, as H or muonium is observed to be, while DD-PBE0 and HISS put its (+1/−1) level 0.3 eV under β-Ga₂O₃'s conduction edge. In dense amorphous InGaZnO₄ each method makes the lowest H⁺ stabler than the lowest H⁻ up to the conduction edge, in all eight cells, and in HSE06 no neutral atom was stable at any of 58 sites, as measured carriers and muons imply. A hydroxyl beside two trapped electrons, which was searched after that check, is stabler than the cell's lowest H⁺ at the edge in one of them in DD-PBE0 and HISS, and in none in r²SCAN or HSE06. With no bar set, H⁻'s filled level there (at the 50 or so sites where it stood out from the valence band) was on average 27% shallower in HSE06 than a measured state that grows with H but may be OH's, and 3 to 6% deeper in HISS and DD-PBE0. Five of hydrogen's harmonic wavenumbers in crystalline ZnO and In₂O₃ were 5.3% from measured ones in r²SCAN (root mean square, with the stretches' anharmonicity taken out), which just misses our bar of 5%. HSE06's gap of amorphous InGaZnO₄ is 21% under measured ones, and DD-PBE0's and HISS's are 8 to 9% over.", "cell": {"name": "cell 1", "atoms": "In54 Ga18 O108", "side_Å": 13.27, "film's_density_g/cm³": 6.51, "defects_per_cm³": "4e+20"}, "table_in_r²SCAN": {"columns": "the O and its metals; and at its lowest minimum, H's distances to that O and to the next in Å, the furthest move of an atom of the film in Å, and the energy. Energies are in eV, over the table's lowest.", "rows": ["72 In4 0.975 2.35 1.1 0.93", "73 In4 0.994 1.68 0.8 1.19", "74 In2Ga 1.008 1.62 0.3 0.65", "75 In2Ga 0.997 1.71 0.9 0.43", "76 In2Ga 1.008 1.64 0.9 0.88", "78 In3Ga 0.986 1.71 0.5 1.46", "79 In2Ga2 0.985 1.88 0.7 1.30", "80 In3 0.974 2.44 0.4 0.56", "81 In2Ga 0.991 1.87 0.2 0.74", "82 In4 0.995 1.74 1.0 0.51", "83 In4 0.980 1.85 0.6 0.60", "84 In3Ga 1.007 1.63 0.6 0.91", "85 In3 0.975 2.27 0.2 0.45", "86 In2Ga 0.976 2.16 0.8 0.39", "87 In3Ga 0.992 1.98 0.8 0.81", "88 In3Ga 1.047 1.44 0.4 0.95", "89 In4 0.969 2.23 0.3 0.87", "90 In3Ga 1.023 1.53 0.6 1.26", "91 In3Ga 0.993 1.73 0.9 1.18", "92 In3Ga 0.985 1.89 0.5 0.83", "93 In4 0.968 2.53 0.5 0.46", "94 In4 0.983 1.88 0.3 0.98", "95 In3Ga 1.039 1.40 0.5 0.81", "96 In4 0.990 1.82 0.5 0.80", "97 In2Ga 0.989 1.75 0.8 0.59", "98 In2Ga 0.978 2.06 0.4 0.91", "99 In4 1.037 1.50 0.9 1.18", "100 In2Ga 0.972 2.34 0.2 0.88", "101 In4 0.982 1.83 0.3 1.25", "102 In2Ga2 1.014 1.57 0.4 0.94", "103 In3Ga 1.003 1.59 0.9 0.94", "104 In2Ga 0.977 1.96 0.2 0.46", "105 In4 1.020 1.59 1.1 0.64", "107 In3Ga 0.969 2.27 1.4 1.05", "108 In3 1.017 1.58 1.0 0.78", "109 In2Ga 1.000 1.73 0.5 0.92", "110 In4 1.012 1.62 1.0 0.56", "111 In3Ga 1.015 1.60 1.1 0.54", "112 In2Ga 0.970 2.46 0.2 0.46", "113 In4 1.007 1.54 1.1 0.00", "114 In4 0.962 2.40 1.1 0.79", "115 InGa2 0.973 2.02 0.2 0.73", "116 In4 0.989 1.84 0.3 1.45", "117 In2Ga2 0.976 2.04 0.7 0.82", "118 In3 0.970 2.12 1.2 0.78", "119 In2Ga 1.000 1.75 0.3 0.62", "120 In4 0.986 1.90 0.4 0.68", "121 In2Ga 0.987 1.79 0.2 0.59", "122 In4 0.984 1.85 0.9 0.84", "123 In4 0.969 2.35 1.1 0.39", "124 In3Ga 0.971 2.18 1.1 0.61", "125 In2Ga 0.975 1.91 0.9 0.97", "126 Ga3 0.967 2.17 0.5 1.27", "127 Ga3 0.969 2.71 0.3 1.83", "128 In4 1.021 1.62 1.5 0.90", "129 InGa2 1.018 1.59 0.9 0.85", "130 In2Ga 0.966 2.70 0.4 1.12", "131 In2Ga 0.990 1.72 0.7 0.62", "132 In2Ga 0.979 1.98 0.4 0.69", "133 In2Ga2 1.003 1.80 0.5 1.80", "134 In4 0.993 1.70 0.5 1.13", "135 In4 1.037 1.55 0.7 0.77", "136 In4 0.969 2.39 1.4 0.06", "137 In4 0.976 2.01 0.4 1.10", "138 In4 0.987 1.89 0.4 0.74", "139 Ga4 1.001 1.74 0.6 1.63", "140 In2Ga 0.969 2.33 0.9 0.62", "141 In3 0.981 1.85 0.3 0.51", "142 InGa2 0.979 1.88 0.5 0.31", "143 InGa2 1.003 1.65 0.3 0.61", "144 In2Ga 0.989 1.92 1.0 0.43", "145 In2Ga 0.988 1.94 0.2 1.23", "146 In2Ga 1.033 1.50 1.2 0.98", "147 In3Ga 0.988 1.74 0.5 1.38", "148 InGa2 1.026 1.53 0.8 0.58", "149 In3Ga 1.021 1.55 0.4 0.68", "150 In4 0.995 1.80 1.1 1.19", "151 In3 0.980 1.78 0.5 0.14", "152 In4 0.970 2.33 1.6 0.57", "153 In3Ga 1.007 1.55 0.4 1.45", "154 In3 1.039 1.51 0.3 0.75", "155 In2Ga2 0.971 2.47 1.5 0.99", "156 In4 0.991 1.79 0.4 0.71", "157 In4 1.013 1.55 1.1 0.75", "158 In4 0.976 2.29 0.8 0.72", "159 InGa2 0.990 1.83 0.4 1.15", "160 In4 1.007 1.67 1.4 0.63", "161 In3 0.987 1.73 1.0 0.89", "162 In3 0.974 2.08 1.2 0.50", "163 In2Ga 0.995 1.83 1.3 0.47", "164 InGa2 0.977 2.32 1.1 1.87", "165 In3 0.971 2.19 0.4 0.66", "166 In3 1.005 1.76 0.3 0.86", "167 In3Ga 1.007 1.65 0.8 1.10", "168 In2Ga2 0.977 1.99 0.5 0.80", "169 In4 0.997 1.72 0.3 1.52", "170 In2Ga 0.985 2.04 0.3 0.71", "171 In3 0.967 2.56 0.2 1.01", "172 In3 1.014 1.67 0.9 0.37", "173 In2Ga 0.971 2.48 0.2 0.67", "174 In3Ga 1.003 1.67 0.3 1.01", "175 In2Ga 1.004 1.60 1.3 0.04", "176 In3 0.980 2.01 0.3 0.75", "177 In3Ga 1.017 1.62 0.8 0.75", "178 In2Ga 0.989 1.89 0.3 0.62", "179 In4 1.035 1.46 0.7 1.19"], "mean_eV": 0.83, "standard_deviation_eV": 0.36, "mean_by_metals_eV": {"In3": "0.64 at 14 sites", "In2Ga": "0.68 at 26 sites", "In4": "0.82 at 32 sites", "InGa2": "0.87 at 7 sites", "In3Ga": "0.98 at 18 sites", "In2Ga2": "1.11 at 6 sites"}}, "O_on_which_no_minimum_was_kept": {"In2Ga2": 1, "In4": 1}, "cell's_gap_eV": {"r²SCAN": 1.26, "HSE06": 2.26, "DD-PBE0": 3.0, "HISS": 3.22, "HSE06, relaxed": 2.33}, "lowest_at_charge_+1": [{"site": "O 113 (In4)", "its_metals_in_the_perfect_film_(and_how_many_O_each_has)": "In at 2.09 Å (4 O), In at 2.13 Å (6 O), In at 2.18 Å (6 O), In at 2.31 Å (6 O)", "hydrogen_is": "a hydroxyl", "hydrogen": [{"nearest_O_Å": 1.006, "next_O_Å": 1.54, "between_those_O_Å": 2.55, "nearest_O's_metals": "In at 2.15 Å (6 O), In at 2.20 Å (6 O), In at 2.23 Å (6 O)", "Bader_charge_e": 0.64}], "H's_wavenumbers_cm⁻¹": [2851, 1151, 1022], "film's_change": {"furthest_move": "In by 1.14 Å", "move_over_0.5_Å": "1 In and 2 O", "bonds_broken": "4 In–O", "bonds_made": "5 In–O"}, "atoms_within_3.5_Å_xyz": "H 0.00 0.00 0.00; O -0.24 -0.89 -0.42; O 0.30 1.32 0.74; In 0.82 -0.03 2.46; O -2.28 0.90 -1.05; In 1.71 -1.87 -0.88; In -1.28 -0.60 -2.33; O 2.26 -1.08 1.11; In -1.50 2.39 0.27; O 2.39 -0.01 -1.62; In -1.32 -2.60 0.29; O -0.35 -1.83 2.54; Ga 1.76 2.42 1.10; Ga -3.29 0.08 0.33; O 0.64 -1.68 -2.83; O -2.80 1.30 1.59", "formation_energy_eV": {"r²SCAN": -1.55, "HSE06": -1.36, "DD-PBE0": -1.04, "HISS": -0.96, "HSE06, relaxed": -1.29}}, {"site": "O 175 (In2Ga)", "its_metals_in_the_perfect_film_(and_how_many_O_each_has)": "Ga at 1.83 Å (4 O), In at 2.03 Å (4 O), In at 2.09 Å (5 O)", "hydrogen_is": "a hydroxyl", "hydrogen": [{"nearest_O_Å": 1.003, "next_O_Å": 1.6, "between_those_O_Å": 2.54, "nearest_O's_metals": "Ga at 1.86 Å (4 O), In at 2.17 Å (6 O)", "Bader_charge_e": 0.65}], "H's_wavenumbers_cm⁻¹": [2991, 995, 923], "film's_change": {"furthest_move": "In by 1.30 Å", "move_over_0.5_Å": "3 In and 2 O", "bonds_broken": "6 In–O", "bonds_made": "7 In–O"}, "atoms_within_3.5_Å_xyz": "H 0.00 0.00 0.00; O 0.16 0.70 0.70; O -0.45 -1.46 -0.50; In 0.68 -0.63 2.34; Ga 1.61 1.85 0.97; O -2.47 0.46 -1.17; O 2.21 -0.52 -1.72; O 2.14 -1.64 1.01; In 1.48 -2.36 -0.97; In -1.43 -1.10 -2.35; Ga -3.34 -0.49 0.19; O 1.75 1.29 2.72; In -1.47 -3.16 0.12", "formation_energy_eV": {"r²SCAN": -1.51, "HSE06": -1.26, "DD-PBE0": -0.94, "HISS": -0.79, "HSE06, relaxed": -1.19}}, {"site": "O 136 (In4)", "its_metals_in_the_perfect_film_(and_how_many_O_each_has)": "In at 2.14 Å (6 O), In at 2.18 Å (5 O), In at 2.30 Å (6 O), In at 2.35 Å (5 O)", "hydrogen_is": "a hydroxyl", "hydrogen": [{"nearest_O_Å": 0.969, "next_O_Å": 2.39, "between_those_O_Å": 3.02, "nearest_O's_metals": "In at 2.19 Å (6 O), In at 2.24 Å (6 O), In at 2.37 Å (5 O)", "Bader_charge_e": 0.59}], "H's_wavenumbers_cm⁻¹": [3700, 901, 568], "film's_change": {"furthest_move": "In by 1.42 Å", "move_over_0.5_Å": "2 In", "bonds_broken": "2 In–O", "bonds_made": "3 In–O"}, "atoms_within_3.5_Å_xyz": "H 0.00 0.00 0.00; O 0.51 0.22 0.79; O -1.83 1.33 -0.76; O 2.09 -0.68 -1.36; In -0.86 0.57 2.46; In 2.43 1.14 0.08; O -1.52 -1.60 -1.70; O 1.43 2.12 -1.51; O -2.49 -0.43 1.60; In 1.69 -1.43 2.01; O 0.87 -2.86 0.72; In -2.65 -1.77 -0.01; In -0.65 2.80 -1.58; In 1.44 0.52 -3.03; In -2.35 0.23 -2.48; In 1.82 -2.77 -1.11", "formation_energy_eV": {"r²SCAN": -1.48, "HSE06": -1.42, "DD-PBE0": -1.11, "HISS": -1.16, "HSE06, relaxed": -1.37}}], "lowest_H⁻_at_charge_−1,_from_164_starts": [{"hydrogen_is": "H on metal", "hydrogen": [{"nearest_O_Å": 2.532, "its_metals": "In at 1.70 Å (3 O)", "Bader_charge_e": -0.3}], "H's_wavenumbers_cm⁻¹": [1829, 580, 432], "film's_change": {"furthest_move": "O by 1.02 Å", "move_over_0.5_Å": "3 O and 2 In", "bonds_broken": "4 In–O", "bonds_made": "2 In–O"}, "atoms_within_3.5_Å_xyz": "H 0.00 0.00 0.00; In 0.45 1.14 -1.18; O -1.61 1.53 1.22; In -1.45 -0.29 2.08; O -0.29 -2.00 -1.86; O 0.41 -1.25 2.43; O -2.13 -1.87 0.70; O 2.52 1.37 -0.98; O 0.39 0.42 -3.16; O 1.60 1.43 2.43; O -2.49 -0.26 -2.11; In 0.00 2.68 1.98; Ga -1.05 -0.88 -3.17", "formation_energy_eV": {"r²SCAN": 1.04, "HSE06": 0.78, "DD-PBE0": 0.45, "HISS": 0.26, "HSE06, relaxed": 0.74}}, {"hydrogen_is": "H on metal", "hydrogen": [{"nearest_O_Å": 2.423, "its_metals": "Ga at 1.56 Å (4 O)", "Bader_charge_e": -0.41}], "H's_wavenumbers_cm⁻¹": [1923, 789, 561], "film's_change": {"furthest_move": "O by 0.76 Å", "move_over_0.5_Å": "2 O", "bonds_made": "2 In–O"}, "atoms_within_3.5_Å_xyz": "H 0.00 0.00 0.00; Ga 0.55 -1.21 -0.82; O -2.03 -0.12 1.31; O 2.34 -0.79 0.57; O -0.97 -1.62 -1.88; In -1.17 1.68 1.87; O 1.60 -0.48 -2.24; In -2.54 -1.27 -0.52; Ga 2.18 0.54 1.87; O -0.10 2.93 0.54; In 2.69 0.84 -1.05; O 0.89 -2.91 -0.13; O 0.72 1.26 2.78; O 0.01 1.71 -2.63; O 2.64 1.94 0.76; O -3.09 0.58 -1.23; Ga -1.70 -1.46 2.56", "formation_energy_eV": {"r²SCAN": 1.15, "HSE06": 1.07, "DD-PBE0": 0.74, "HISS": 0.64, "HSE06, relaxed": 1.03}}], "level_(+1/−1)_with_H⁻_alone_at_−1,_from_the_conduction_edge_eV": {"r²SCAN": 1.29, "HSE06": 1.1, "DD-PBE0": 0.78, "HISS": 0.71, "HSE06, relaxed": 1.06}, "methods_agree_on_its_sign": true, "lowest_hydroxyls_beside_two_trapped_electrons_at_charge_−1,_from_380_starts": [{"hydrogen_is": "a hydroxyl", "hydrogen": [{"nearest_O_Å": 0.995, "next_O_Å": 1.74, "between_those_O_Å": 2.71, "nearest_O's_metals": "Ga at 1.82 Å (4 O), In at 2.27 Å (6 O)", "Bader_charge_e": 0.61}], "trapped_electrons": {"of_the_highest_filled_level": "In with 3 O has 19% (and gains 0.62 e), In with 3 O has 15% (and gains 0.53 e)", "closest_of_those_metals": "In–In at 2.71 Å, against 3.86 in the perfect film"}, "H's_wavenumbers_cm⁻¹": [3125, 1182, 925], "film's_change": {"furthest_move": "In by 1.43 Å", "move_over_0.5_Å": "2 In and 2 O", "bonds_broken": "4 In–O", "bonds_made": "1 In–O"}, "atoms_within_3.5_Å_xyz": "H 0.00 0.00 0.00; O 0.25 -0.03 0.96; O -0.17 0.48 -1.67; Ga -0.47 -1.55 1.65; In -0.98 1.75 1.64; In 1.42 1.85 -1.21; O -2.48 0.86 0.45; O 0.59 2.72 0.49; O -0.74 -2.81 0.36; In 0.82 -1.17 -2.56; O 1.96 -1.97 -0.98; O 3.07 0.67 -0.80; O -1.85 -0.91 2.71", "formation_energy_eV": {"r²SCAN": 0.16, "HSE06": -0.21, "DD-PBE0": -0.55, "HISS": -0.68, "HSE06, relaxed": -0.25}, "notes": ["The film doesn't go back once this form is undone, but in r²SCAN stays 1.01 eV over where it began, which could hide a gain of its own."]}], "that_level_with_the_lower_of_H⁻_and_a_hydroxyl_beside_two_trapped_electrons_eV": {"r²SCAN": 0.85, "HSE06": 0.6, "DD-PBE0": 0.28, "HISS": 0.24, "HSE06, relaxed": 0.56}, "methods_agree_on_that_one's_sign": true, "notes": ["The defect was undone at 58 minima of charge +1, and the film gained under 0.05 eV at each.", "At 540 eV, 1 of the search's low minima became the same structure as another, which is counted once."], "run_times": ["rough r²SCAN relaxations of a search, in our DFT code, 55 runs (181 atoms): 207 to 755 s each on 8 vCPUs (AMD EPYC).", "rough r²SCAN relaxations of a search, in our DFT code, 28 runs (180 to 181 atoms): 10 to 71 s each on one H200.", "r²SCAN single points at the search's sites, with the search for lower states, in our DFT code, 5 runs (181 atoms): 41 to 161 s each on one H200.", "r²SCAN relaxation and single point, in our DFT code, 10 runs (180 to 181 atoms): 13 to 28 s each on one H200.", "single points in HSE06, DD-PBE0, HISS, with the search for lower states, in our DFT code, 18 runs (180 to 181 atoms): 39 to 66 s each on one H200.", "HSE06 relaxation and single point, in our DFT code, 10 runs (180 to 181 atoms): 23 to 34 s each on one H200.", "single points in r²SCAN, HSE06, DD-PBE0, HISS, with the search for lower states, in our DFT code (180 atoms): 139 s on one H200.", "single points in HSE06, with the search for lower states, in our DFT code (180 atoms): 42 s on one H200.", "the whole cell's rough r²SCAN force constants, by finite differences, in our DFT code, 15 runs (181 atoms): 131 to 192 s each on one H200.", "r²SCAN saddle search and single point, in our DFT code, 8 runs (181 atoms): 13 to 23 s each on one H200.", "HSE06 saddle search and single point, in our DFT code, 8 runs (181 atoms): 31 to 58 s each on one H200.", "the molecule H₂ in each method, in our DFT code (2 atoms): 44 s on one H200.", "r²SCAN saddle search and single point, in our DFT code, 3 runs (181 atoms): 221 to 295 s each on 8 vCPUs (AMD EPYC).", "single points in HSE06, DD-PBE0, HISS, with the search for lower states, in our DFT code, 3 runs (181 atoms): 42 to 54 s each on one H100.", "HSE06 saddle search and single point, in our DFT code, 3 runs (181 atoms): 38 to 47 s each on one H100.", "the whole cell's rough r²SCAN force constants, by finite differences, in our DFT code, 3 runs (181 atoms): 151 to 164 s each on one H100.", "r²SCAN force constants by finite differences, in our DFT code, 9 runs (181 atoms): 11 to 19 s each on one H200.", "rough r²SCAN relaxations of a search, in our DFT code, 101 runs (180 to 181 atoms): 170 to 3,294 s each on 4 vCPUs (AMD EPYC, Intel Xeon).", "r²SCAN relaxation and single point, in our DFT code, 2 runs (180 to 181 atoms): 197 to 227 s each on 8 vCPUs (AMD EPYC).", "single points in HSE06, DD-PBE0, HISS, with the search for lower states, in our DFT code (181 atoms): 851 s on 16 vCPUs (AMD EPYC).", "HSE06 relaxation and single point, in our DFT code (181 atoms): 1,155 s on 16 vCPUs (Intel Xeon).", "r²SCAN force constants by finite differences, in our DFT code (181 atoms): 452 s on 8 vCPUs (AMD EPYC)."]}